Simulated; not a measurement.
{"formula": "C3H5NS2", "space_group": "P-1", "property": "effective masses", "method": {"name": "r²SCAN+rVV10 without spin–orbit coupling or phonons, as the bare bands' conductivity masses, averaged over each edge's carriers at 300 K", "program": "The DFT code and BoltzTraP2 26.3.1", "known_error": "We have no test on crystals of molecules or on bands as narrow as its electrons', whose masses depend strongly on the functional, and whose real carriers often hop as small polarons."}, "notes": ["A carrier's mass is the harmonic mean over directions.", "The distance to the next band is the least at one k-point, among the states within 0.1 eV of the edge.", "Coordinates of k are in the reciprocal axes of the conventional cell.", "The remaining notes are on the crystal's structure and ground state.", "In a crystal of molecules, the gap in r²SCAN+rVV10 was typically 35 to 45% narrower than by G₀W₀ in our tests."], "structure": {"cell": {"a": 5.376, "b": 6.393, "c": 7.531, "alpha": 84.6, "beta": 75.59, "gamma": 71.93}, "sites": [["C", "2i", 0.0727, 0.1558, 0.2299], ["C", "2i", 0.1089, 0.4611, 0.6996], ["C", "2i", 0.3083, 0.2408, 0.125], ["H", "2i", -0.002, 0.0821, 0.1367], ["H", "2i", 0.1354, 0.0308, 0.3324], ["H", "2i", 0.3132, 0.6819, 0.5929], ["H", "2i", 0.3544, 0.2138, 0.9781], ["H", "2i", 0.4876, 0.1643, 0.1778], ["N", "2i", 0.1425, 0.6589, 0.68], ["S", "2i", 0.2043, 0.536, 0.1621], ["S", "2i", 0.3307, 0.2275, 0.6079]], "relaxed_in": "r²SCAN+rVV10", "starting_structure": "a measured one from the Crystallography Open Database"}, "values": {"electron_mass_mₑ": 3.1, "electron_masses_by_direction_mₑ": {"at 9° from the normal to the bc plane": 1.8, "at 7° from [011]": 3.8, "at 15° from [01−1]": 7.9}, "electron_density_of_states_mass_mₑ": 4.2, "effective_density_of_conduction_states_at_300_K_per_cm3": 2.2e+20, "conduction_bottom_at": "zone-boundary point k = (0.5, 0.5, 0.5)", "distance_to_the_next_conduction_band_eV": 0.23, "hole_mass_mₑ": 1.4, "hole_masses_by_direction_mₑ": {"at 16° from [1−11]": 1.0, "at 10° from [1−1−1]": 1.1, "at 16° from [110]": 3.7}, "hole_density_of_states_mass_mₑ": 1.5, "effective_density_of_valence_states_at_300_K_per_cm3": 4.7e+19, "valence_top_at": "zone-boundary point k = (0.5, 0.5, 0.5)", "distance_to_the_next_valence_band_eV": 0.12}, "ground_state": {"method": "r²SCAN+rVV10", "program": "dft", "energy_above_hull_meV_per_atom": 147, "magnetic_order": "none"}, "run_times": {"this_property": ["r²SCAN+rVV10 single point with band energies, 5 runs (22 atoms, 48 k-points): from 9 s (bands at 122 k-points) to 12 s (bands at 320 k-points) on 16 vCPUs (AMD EPYC), summing to 50 s.", "BoltzTraP2, band interpolation and Boltzmann transport (22 atoms, 5 bands, 649 irreducible k-points): 9 s on 4 vCPUs (AMD EPYC).", "Together these used 14 vCPU-minutes."]}}